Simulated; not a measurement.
{"formula": "TaFeAs", "space_group": "Pnma", "property": "electric field gradients and quadrupole couplings", "method": {"name": "r²SCAN", "program": "dft", "known_error": "In our tests on 74 crystals, none a known magnet or with a U, 83 quadrupole couplings lay typically 10% from the measured ones, but small ones can be far off, and in four salts with nearly degenerate d orbitals Fe's Mössbauer splittings were mostly 1.6 to 3 times too large."}, "notes": ["The gradients are for atoms at rest. Vzz is the tensor's principal value of largest size. A coupling is the size of eQVzz/h, for the isotope's tabulated quadrupole moment Q (Stone, IAEA, INDC(NDS)-0833, 2021).", "Spin–orbit coupling is left out, which can move the gradients at and beside Ta. In our tests it moved some heavy elements' by next to nothing, and Bi's in Bi₂Se₃ by over half.", "The gradients are those of the magnetic state, whose order, uneven filling of the orbitals or slight distortion can give a site a gradient or an asymmetry that the structure's symmetry forbids. Where it makes a site's atoms differ, the largest is given. An NQR line leaves out the hyperfine field of that order, which would split it.", "The remaining notes are on the crystal's structure and ground state.", "A real form can lie above another if it is made at high pressure or temperature. DFT can also misrank two forms, as r²SCAN puts rutile above anatase, and hcp Co above bcc.", "r²SCAN puts the magnetic metals Cr, Fe and Co too low in energy beside many of their compounds, so one that has been made can seem unstable, most of all where that element is among its competing phases.", "r²SCAN can give a metal moments that are too large, or that the real one lacks, and can choose the wrong order."], "caution": "Some of these results are doubtful; see the notes after them.", "values": {"sites": {"Ta": {"Vzz_1e21_V_per_m2": -11.5, "asymmetry": 0.63, "isotope": "181Ta", "quadrupole_coupling_size_MHz": 880, "highest_NQR_line_MHz": 181}, "Fe": {"Vzz_1e21_V_per_m2": -1.12, "asymmetry": 0.31}, "As": {"Vzz_1e21_V_per_m2": -2.13, "asymmetry": 0.93, "Vzz_axis": "at 33° to its shortest bond (to Fe)", "isotope": "75As", "quadrupole_coupling_size_MHz": 16.0, "highest_NQR_line_MHz": 9.07}}}, "structure": {"cell": {"a": 6.289, "b": 3.715, "c": 7.152}, "sites": [["Ta", "4c", 0.0214, 0.25, 0.1772], ["Fe", "4c", 0.1464, 0.25, 0.565], ["As", "4c", 0.2746, 0.25, 0.8789]], "relaxed_in": "r²SCAN", "starting_structure": "a calculated one from the Materials Project"}, "ground_state": {"method": "r²SCAN", "program": "dft", "energy_above_hull_meV_per_atom": 160, "magnetic_order": "antiferromagnetic"}, "notes_on_the_results": {"notes": ["By Löwdin's projections, As's p orbital along the axis of Vzz holds 1.27 electrons, and the two across it 1.25 each on average. These counts move charge from anions to cations, so they compare only between sites with like neighbours, and to about 0.03 electron. In our tests an imbalance of under 0.2 electron followed the gradient poorly.", "At Ta and Fe, a coarser mesh of k-points may change the gradient by up to a quarter, or by 0.04 × 10²¹ V/m² where it is small.", "Where the asymmetry is near 1, Vzz's sign and axis say little.", "The remaining notes are on the crystal's structure and ground state.", "Another structure of this formula, one from Alexandria in space group F-43m, lies 107 meV per atom below the crystal.", "In its magnetic order, a distortion shifts atoms by up to 0.01 Å, which is averaged out in the structure that is given."]}, "run_times": {"this_property": ["r²SCAN single point with electric field gradients, 2 runs (24 atoms, spin-polarised): 3.6 min (294 k-points) and 5.3 min (560 k-points) on 16 vCPUs (AMD EPYC).", "r²SCAN single point (24 atoms, 256 k-points, spin-polarised): 3.6 min on 16 vCPUs (AMD EPYC).", "Together these used 3.3 vCPU-hours."]}}